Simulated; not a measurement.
{"material": "amorphous SiO₂/largely crystalline HfO₂ with an oxide layer of 50% Nb and 50% Sc", "family": "dipole layers between amorphous silica and largely crystalline hafnia", "design": {"dopant": "Sc", "codopant": "Nb", "share": 50}, "added_cations_1e14_per_cm2": {"Nb": 3.63, "Sc": 3.63}, "method": "Learned potentials made this structure. NEP89 quenched the two films, and PET-MAD relaxed them, and then, with every mass set to 25 u, melted the middle of the stack at 5000 K, held it at 3200 K for 4.5 ps, cooled it to 1400 K in 9 ps and then to 100 K, and relaxed it. r²SCAN at 500 eV (PAW, Γ point, dipole correction) then relaxed it for up to 12 steps, towards 0.12 eV/Å. Atoms tagged 0 stayed where the potentials put them, and those tagged 2 moved as one body. The undoped stacks' and crystalline oxides' values were calculated beforehand in the DFT code, with the same PAW files. A threshold shift is the vacuum step of a blank, which is the same stack with a layer of HfO₂, less this stack's.", "check_against_measurements": "This method missed its check: for six elements, differences between mean shifts were 0.32 V off, where 0.25 was allowed and predicting no change gives 0.44. That supports a large change's direction, and not its size. The other quantities are unchecked. No measured shift was compared for Nb. Measured with Sc alone, in other stacks: −0.05 V for a whole film of its oxide, with fixed charge taken out (Adachi et al., ECS Transactions 11(4), 157, 2007).", "limits": "There is no silicon channel, gate metal or fixed charge, and the layer was put at the interface by hand. The potentials have no explicit long-range electrostatics. PET-MAD's energies favour large dipoles more than r²SCAN's do, so it probably exaggerates differences between layers. The slab's free faces can set its gap. The melt's height is fixed by an assumed volume for each oxide, which the added thickness mostly repeats.", "note": "This is one small glass. Its step scatters from glass to glass by 0.6 to 1.2 V, depending on the layer, so only the mean of many is a prediction. A state's shares are as the DFT code divides it among the atoms, and another division would give other shares.", "zero_of_the_shifts": "The blank only adds HfO₂ to HfO₂, which should shift nothing, yet its vacuum step lies 0.26 ± 0.05 V from that of the stack with no layer, for an unknown cause. So the zero of these shifts is unsure by about that much, and those from the blank were mostly more negative than the measured ones. This layer's mean shift is negative from the blank and positive from the stack with no layer, so the calculation doesn't show which way it moves a threshold.", "threshold_shift_of_all_cells_V": {"mean": -0.1, "standard_error": 0.065, "cells": 128, "mean_from_the_stack_with_no_layer": 0.164}, "r2SCAN": {"vacuum_step_hafnia_less_silica_eV": -1.373, "slab_gap_eV": 3.469, "highest_filled_state_shares": {"O": 0.93, "Si": 0.0, "Hf": 0.01, "Sc": 0.05, "Nb": 0.02}, "lowest_empty_state_shares": {"O": 0.3, "Si": 0.0, "Hf": 0.02, "Sc": 0.05, "Nb": 0.63}, "threshold_shift_V": -0.147, "largest_force_left_eV_per_angstrom": 0.074, "dopants": {"Nb": {"effective_coordination_number": 4.2, "oxygen_bond_angstrom": 1.895, "share_of_its_oxygens_on_Si": 0.25, "share_of_its_oxygens_on_Hf": 0.31}, "Sc": {"effective_coordination_number": 4.8, "oxygen_bond_angstrom": 2.061, "share_of_its_oxygens_on_Si": 0.06, "share_of_its_oxygens_on_Hf": 0.61}}, "Si_O_Si_bridges": 44, "oxygens_on_one_Si": 8, "O_O_bonds": 0}, "structure_from_the_learned_potentials": {"cell_angstrom": [10.5, 10.5, 30.0], "elements": "O Si O Si O O O Si O O Si Si O O Si Si O Si O Si O O O O O O Si O O Si Si O Si O O O O O O O O O Si O Si Si Si Si O O O O O O O O Si Si O O O O Si Si O O Si O O O O Si O O Hf O Hf O O O O O O O Hf Hf O Hf O O O O O O O O O O O Hf O Hf O O O Hf Hf O Hf O Hf O O O O Hf O O O O O Hf Hf Hf O Hf O Hf O O O O O Hf Hf O Hf Hf Hf O Hf O Hf O Sc O O Sc O O O O Nb O O O O O Nb Sc Sc O O Nb O O Nb O", "tags": "100110101110011100010110001110011100100000011001011110001000101100111110121121111111111222122111222222212111222122212121222111112221211222211122111111111111111111111111", "positions_angstrom": [[6.101, 1.104, 12.571], [8.084, 5.656, 6.924], [2.458, 1.23, 8.121], [8.702, 5.237, 15.943], [4.015, 6.033, 10.238], [4.621, 7.228, 5.83], [2.225, 3.074, 10.223], [8.967, 0.831, 7.509], [4.056, 7.234, 12.53], [5.755, 8.031, 10.686], [1.444, 2.258, 11.408], [7.81, 8.662, 7.126], [7.625, 8.585, 8.759], [8.351, 6.734, 10.808], [3.122, 6.314, 11.571], [6.568, 9.14, 9.843], [8.011, 5.58, 8.553], [2.859, 3.557, 6.092], [8.404, 7.239, 6.598], [8.201, 6.481, 12.391], [5.014, 1.647, 7.567], [8.935, 7.716, 13.096], [7.912, 2.791, 11.84], [6.356, 9.006, 6.494], [0.539, 3.223, 8.289], [4.599, 8.04, 8.293], [6.359, 2.402, 11.623], [9.364, 4.328, 10.289], [6.612, 6.523, 12.725], [5.016, 5.669, 6.244], [3.93, 6.607, 8.719], [7.37, 9.971, 10.99], [1.236, 7.379, 9.547], [2.76, 4.979, 12.431], [9.648, 1.973, 6.56], [4.716, 5.544, 7.821], [1.089, 0.853, 10.69], [10.43, 6.488, 9.277], [6.643, 5.344, 6.16], [5.637, 10.237, 9.083], [2.336, 6.854, 8.477], [2.965, 3.714, 7.703], [6.07, 1.26, 8.714], [5.298, 3.464, 12.22], [5.575, 7.69, 12.272], [10.417, 3.417, 6.77], [4.815, 8.59, 6.764], [9.54, 9.225, 13.032], [9.85, 0.458, 8.803], [10.036, 9.571, 11.494], [9.358, 4.036, 15.021], [8.859, 4.526, 17.384], [1.778, 7.075, 11.068], [3.967, 4.629, 5.497], [7.546, 1.38, 8.067], [0.984, 8.976, 9.368], [6.925, 10.227, 12.535], [3.644, 0.997, 6.978], [3.87, 9.921, 6.548], [9.304, 4.615, 6.54], [2.515, 2.037, 12.585], [1.226, 3.705, 5.788], [9.062, 5.796, 9.718], [9.212, 3.752, 11.78], [8.76, 9.914, 6.721], [3.258, 1.998, 5.732], [0.148, 10.205, 10.065], [5.944, 9.053, 13.076], [6.017, 2.167, 10.059], [8.89, 5.053, 12.722], [0.018, 9.24, 14.333], [2.073, 2.758, 8.655], [0.428, 1.546, 14.759], [3.218, 9.197, 22.682], [8.658, 3.766, 19.198], [0.117, 4.864, 19.579], [1.466, 8.083, 22.967], [5.042, 5.364, 20.66], [1.438, 7.536, 20.682], [5.076, 0.098, 20.523], [8.441, 0.082, 20.537], [3.299, 2.566, 14.792], [4.928, 2.599, 20.829], [3.354, 2.437, 18.765], [3.241, 1.103, 20.383], [1.479, 3.534, 18.935], [4.279, 7.068, 16.149], [10.216, 0.17, 24.07], [8.465, 4.267, 24.496], [4.964, 4.267, 24.503], [8.69, 1.606, 16.574], [8.468, 1.461, 24.445], [1.468, 9.521, 24.494], [4.982, 7.913, 20.828], [4.683, 4.83, 14.582], [2.899, 4.956, 19.334], [10.215, 9.197, 22.681], [8.464, 9.519, 24.496], [4.965, 6.71, 24.446], [3.217, 5.417, 24.072], [10.213, 1.42, 22.485], [3.218, 0.166, 24.073], [1.463, 6.711, 24.439], [8.487, 2.572, 20.89], [1.462, 1.463, 24.442], [10.286, 1.017, 20.394], [10.054, 6.619, 20.296], [8.457, 7.891, 20.799], [6.716, 0.168, 24.072], [3.218, 3.947, 22.681], [8.464, 2.832, 22.97], [3.208, 10.287, 18.816], [6.712, 3.948, 22.682], [3.218, 1.42, 22.49], [4.966, 9.518, 24.499], [10.142, 8.39, 16.187], [6.71, 6.671, 22.49], [3.434, 7.823, 18.811], [6.713, 9.199, 22.68], [1.538, 2.522, 20.749], [10.215, 6.669, 22.486], [8.464, 8.083, 22.97], [6.714, 5.416, 24.074], [3.346, 6.612, 20.365], [5.927, 5.634, 18.315], [8.497, 9.193, 19.004], [5.04, 9.476, 16.908], [5.001, 9.223, 19.01], [1.468, 4.269, 24.496], [3.217, 6.67, 22.488], [4.969, 1.461, 24.448], [6.818, 0.126, 18.62], [8.467, 6.708, 24.44], [4.866, 3.963, 19.196], [6.63, 6.62, 20.281], [10.217, 3.945, 22.681], [4.966, 8.08, 22.971], [1.467, 2.831, 22.968], [10.217, 5.417, 24.069], [4.408, 4.085, 17.098], [6.749, 1.348, 20.354], [10.333, 10.167, 18.842], [4.965, 2.83, 22.973], [6.714, 1.422, 22.488], [1.571, 9.088, 19.078], [5.628, 1.595, 16.223], [10.162, 2.394, 18.905], [3.869, 2.091, 16.685], [2.753, 0.442, 16.232], [1.533, 10.449, 20.699], [7.128, 5.6, 15.696], [3.138, 9.365, 14.359], [3.347, 9.063, 16.124], [6.732, 8.055, 18.881], [6.737, 2.973, 19.016], [1.186, 3.199, 16.965], [9.599, 6.573, 15.787], [8.248, 5.414, 20.261], [3.858, 3.739, 13.416], [7.02, 0.402, 16.639], [2.231, 0.811, 14.317], [0.094, 2.948, 12.036], [8.294, 10.252, 13.396], [10.121, 2.596, 16.006], [1.566, 8.587, 16.87], [9.976, 7.668, 18.599], [5.333, 5.613, 16.433], [8.519, 9.273, 16.865]]}, "structure_after_r2SCAN": {"cell_angstrom": [10.5, 10.5, 30.0], "elements": "O Si O Si O O O Si O O Si Si O O Si Si O Si O Si O O O O O O Si O O Si Si O Si O O O O O O O O O Si O Si Si Si Si O O O O O O O O Si Si O O O O Si Si O O Si O O O O Si O O Hf O Hf O O O O O O O Hf Hf O Hf O O O O O O O O O O O Hf O Hf O O O Hf Hf O Hf O Hf O O O O Hf O O O O O Hf Hf Hf O Hf O Hf O O O O O Hf Hf O Hf Hf Hf O Hf O Hf O Sc O O Sc O O O O Nb O O O O O Nb Sc Sc O O Nb O O Nb O", "tags": "100110101110011100010110001110011100100000011001011110001000101100111110121121111111111222122111222222212111222122212121222111112221211222211122111111111111111111111111", "positions_angstrom": [[6.174, 1.144, 12.575], [8.084, 5.656, 6.924], [2.458, 1.23, 8.121], [9.212, 5.43, 15.769], [4.036, 6.068, 10.243], [4.621, 7.228, 5.83], [2.246, 3.089, 10.216], [8.967, 0.831, 7.509], [4.08, 7.333, 12.509], [5.791, 8.057, 10.687], [1.499, 2.266, 11.42], [7.81, 8.662, 7.126], [7.625, 8.585, 8.759], [8.364, 6.734, 10.822], [3.149, 6.388, 11.569], [6.591, 9.166, 9.847], [8.011, 5.58, 8.553], [2.859, 3.557, 6.092], [8.404, 7.239, 6.598], [8.236, 6.503, 12.411], [5.014, 1.647, 7.567], [9.009, 7.733, 13.095], [8.017, 2.747, 11.808], [6.356, 9.006, 6.494], [0.539, 3.223, 8.289], [4.599, 8.04, 8.293], [6.451, 2.42, 11.6], [9.405, 4.346, 10.302], [6.645, 6.577, 12.736], [5.016, 5.669, 6.244], [3.93, 6.607, 8.719], [7.408, 10.01, 10.974], [1.234, 7.384, 9.545], [2.837, 5.059, 12.449], [9.648, 1.973, 6.56], [4.716, 5.544, 7.821], [1.097, 0.881, 10.677], [10.43, 6.488, 9.277], [6.643, 5.344, 6.16], [5.637, 10.237, 9.083], [2.336, 6.854, 8.477], [2.965, 3.714, 7.703], [6.07, 1.26, 8.714], [5.465, 3.569, 12.157], [5.616, 7.744, 12.274], [10.417, 3.417, 6.77], [4.815, 8.59, 6.764], [9.624, 9.243, 13.01], [9.85, 0.458, 8.803], [10.047, 9.576, 11.458], [9.962, 4.201, 14.97], [9.352, 4.801, 17.252], [1.786, 7.105, 11.067], [3.967, 4.629, 5.497], [7.546, 1.38, 8.067], [0.984, 8.976, 9.368], [7.0, 10.263, 12.528], [3.644, 0.997, 6.978], [3.87, 9.921, 6.548], [9.304, 4.615, 6.54], [2.594, 2.047, 12.564], [1.226, 3.705, 5.788], [9.063, 5.8, 9.724], [9.276, 3.764, 11.792], [8.76, 9.914, 6.721], [3.258, 1.998, 5.732], [0.167, 10.221, 10.054], [6.022, 9.096, 13.074], [6.048, 2.167, 10.054], [8.891, 5.052, 12.739], [0.193, 9.329, 14.224], [2.073, 2.758, 8.655], [0.83, 1.612, 15.08], [3.746, 9.612, 22.546], [9.174, 4.164, 19.093], [0.618, 5.246, 19.457], [1.993, 8.498, 22.832], [5.572, 5.775, 20.491], [1.958, 7.942, 20.528], [5.596, 0.506, 20.419], [8.952, 0.494, 20.401], [3.629, 2.729, 14.696], [5.442, 3.013, 20.707], [3.874, 2.82, 18.676], [3.762, 1.497, 20.274], [2.025, 3.954, 18.805], [4.817, 7.357, 16.003], [10.744, 0.585, 23.935], [8.992, 4.682, 24.361], [5.491, 4.682, 24.368], [9.027, 1.953, 16.628], [8.995, 1.876, 24.31], [1.996, 9.936, 24.358], [5.49, 8.32, 20.694], [4.955, 5.084, 14.468], [3.428, 5.364, 19.202], [10.743, 9.612, 22.545], [8.992, 9.934, 24.361], [5.493, 7.125, 24.311], [3.745, 5.832, 23.937], [10.74, 1.835, 22.35], [3.746, 0.581, 23.937], [1.99, 7.126, 24.304], [9.063, 2.96, 20.75], [1.989, 1.878, 24.307], [10.799, 1.43, 20.246], [10.57, 7.013, 20.16], [8.995, 8.302, 20.675], [7.244, 0.583, 23.937], [3.746, 4.362, 22.546], [8.992, 3.247, 22.835], [3.734, 10.678, 18.722], [7.24, 4.363, 22.547], [3.745, 1.835, 22.355], [5.494, 9.933, 24.364], [10.565, 8.61, 16.153], [7.238, 7.086, 22.355], [3.956, 8.205, 18.642], [7.241, 9.614, 22.545], [2.016, 2.922, 20.61], [10.743, 7.084, 22.35], [8.992, 8.498, 22.834], [7.242, 5.831, 23.939], [3.868, 7.019, 20.215], [6.462, 5.983, 18.107], [8.987, 9.591, 18.879], [5.552, 9.772, 16.802], [5.531, 9.619, 18.885], [1.996, 4.684, 24.36], [3.745, 7.085, 22.353], [5.497, 1.876, 24.313], [7.288, 0.482, 18.513], [8.995, 7.123, 24.305], [5.395, 4.344, 19.052], [7.154, 7.019, 20.176], [10.744, 4.36, 22.546], [5.493, 8.495, 22.836], [1.995, 3.246, 22.833], [10.744, 5.832, 23.934], [4.904, 4.396, 16.977], [7.258, 1.734, 20.221], [10.842, 10.545, 18.724], [5.492, 3.245, 22.837], [7.242, 1.837, 22.353], [2.089, 9.496, 18.961], [6.053, 1.934, 16.138], [10.674, 2.764, 18.651], [4.28, 2.388, 16.6], [3.309, 0.648, 16.176], [2.036, 10.856, 20.578], [7.626, 5.714, 15.468], [3.441, 9.505, 14.325], [3.824, 9.259, 16.065], [7.247, 8.423, 18.776], [7.258, 3.363, 18.92], [1.807, 3.558, 16.876], [10.05, 6.804, 15.68], [8.765, 5.822, 20.132], [4.096, 3.956, 13.39], [7.429, 0.7, 16.491], [2.561, 0.95, 14.314], [0.166, 2.981, 12.061], [8.373, 10.274, 13.39], [10.577, 2.839, 16.188], [2.013, 8.879, 16.79], [10.44, 8.019, 18.445], [5.85, 5.87, 16.265], [8.98, 9.597, 16.769]]}, "run_times": ["melt and quench of 2 cells with the learned potential PET-MAD, 64 runs (168 atoms): 2,104 to 5,550 s each on 4 vCPUs (AMD EPYC, Intel Xeon).", "r²SCAN relaxation, 128 runs (168 atoms): 101 to 1,248 s each on 16 vCPUs (AMD EPYC, Intel Xeon).", "HSE06 single point, 4 runs (168 atoms): 422 to 907 s each on 16 vCPUs (AMD EPYC, Intel Xeon)."]}